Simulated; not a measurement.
{"formula": "Co5PtAl6", "space_group": "Cmmm", "property": "relaxed structure and formation energy", "method": {"name": "r²SCAN", "program": "dft", "known_error": "On magnetic metals in our tests, it missed measured formation enthalpies by 0.08 eV per atom and volumes by 2% on average. Its competing phases and elements may have used any of our builds. Put on one zero, their energies agreed within 0.13 meV per atom in nine of ten, but about one magnetic run in fifty ended in another state."}, "notes": ["A learned potential took the relaxation's first steps, and DFT finished it. No distortion of lower symmetry was looked for, except any that an order of spins or orbitals brings, so the crystal may be unstable against one.", "The values with spin–orbit coupling rest on a further run, with no atom moved and the spins started along c. All the others leave it out.", "The hull is built from a list of measured and predicted phases of these elements, in the same method. Most of those were relaxed by a learned potential and then loosely by DFT, which in a few left the potential's cell as it was.", "In our tests the cohesive energies of 22 transition metals missed by 0.4 eV per atom on average, and a compound carries its elements' errors in proportion.", "The states at the Fermi level are averaged over about 0.1 eV.", "A label such as Co1 counts that element's sites, in the structure's order.", "The formation energy is relative to ferromagnetic fcc Co (lower in r²SCAN than its usual form), fcc Pt and fcc Al.", "Our list of phases has no other structure of this formula, so none was compared.", "r²SCAN puts the magnetic metals Cr, Fe and Co too low in energy beside many of their compounds, so one that has been made can seem unstable, most of all where that element is among its competing phases. In our tests, the formation energies of CoSb, Co₂P, Zr₂Co, HfCo₂, FeGe, FeSi and Cr₃Si lay about 0.1 to 0.2 eV per atom above measured ones, but those of Pt's alloys with Cr or Fe (CrPt₃, FePt, FePt₃ and Fe₃Pt) lay about as far below.", "r²SCAN can give a metal moments that are too large, or that the real one lacks, and can choose the wrong order."], "values": {"formation_energy_eV_per_atom": -0.627, "energy_above_hull_meV_per_atom": 6, "cohesive_energy_eV_per_atom": 4.87, "band_gap_eV": 0.0, "states_at_fermi_level_per_eV_per_atom": 0.21, "unenhanced_sommerfeld_coefficient_mJ_per_K2_per_mol_of_atoms": 0.5, "density_g_per_cm3": 7.53, "volume_Å3_per_atom": 11.98, "magnetic_order": "ferrimagnetic", "kind_of_order_is_decided_in_this_method": true, "net_moment_μB_per_formula_unit": 0.14, "formation_energy_with_spin_orbit_eV_per_atom": -0.624, "band_gap_with_spin_orbit_eV": 0.0, "states_at_fermi_level_with_spin_orbit_per_eV_per_atom": 0.22, "dimensions_of_bonding": 3, "is_polar": false, "nearest_neighbours_Å": {"Co–Al": 2.43, "Pt–Al": 2.54}, "neighbours": {"Co1": "8 Al (4 at 2.45 and 4 at 2.53 Å), 2 Pt at 2.85 Å and 4 Co at 2.89 Å", "Co2": "8 Al (2 at 2.43, 2 at 2.45 and 4 at 2.48 Å) and 6 Co (2 at 2.85, 2 at 2.89 and 2 at 2.91 Å)", "Co3": "8 Al (2 at 2.48, 4 at 2.52 and 2 at 2.53 Å), 4 Co (2 at 2.85 and 2 at 2.92 Å) and 2 Pt at 2.89 Å", "Pt": "8 Al (4 at 2.54 and 4 at 2.57 Å) and 6 Co (2 at 2.85 and 4 at 2.89 Å)", "Al1": "6 Co (4 at 2.45 and 2 at 2.53 Å), 2 Pt at 2.54 Å and 6 Al (1 at 2.69, 4 at 2.94 and 1 at 3.01 Å)", "Al2": "7 Co at 2.43 to 2.53 Å, 1 Pt at 2.57 Å and 6 Al at 2.78 to 2.94 Å"}, "lowest_mixture_of_other_formulas": [{"formula": "CoAl", "space_group": "Pm-3m", "share_of_atoms": 0.833, "formation_energy_eV_per_atom": -0.537, "structure_is_from": "the Materials Project"}, {"formula": "PtAl", "space_group": "P2_13", "share_of_atoms": 0.167, "formation_energy_eV_per_atom": -1.11, "structure_is_from": "the Materials Project"}], "energy_above_that_mixture_meV_per_atom": 6}, "structure": {"cell": {"a": 4.1, "b": 12.299, "c": 5.703}, "sites": [["Co", "2a", 0, 0, 0], ["Co", "4i", 0, 0.334, 0], ["Co", "4j", 0, 0.3347, 0.5], ["Pt", "2d", 0, 0, 0.5], ["Al", "4l", 0, 0.5, 0.236], ["Al", "8n", 0, 0.1716, 0.2436]], "relaxed_in": "r²SCAN", "before_relaxation": {"source": "a calculated one from the Alexandria database", "space_group": "Cmmm", "cell": {"a": 4.095, "b": 12.308, "c": 5.8}, "sites": [["Co", "2a", 0, 0, 0], ["Co", "4i", 0, 0.3346, 0], ["Co", "4j", 0, 0.3342, 0.5], ["Pt", "2d", 0, 0, 0.5], ["Al", "4l", 0, 0.5, 0.2357], ["Al", "8n", 0, 0.1719, 0.2438]]}}, "run_times": {"relaxation_and_ground_state": ["The learned potential PET-OMat, first guess at the structure, which DFT may not use (12 atoms): 13 s on 4 vCPUs (Intel Xeon).", "r²SCAN single point, 15 runs (12 atoms): from 9 s (216 k-points, light settings) to 47 s (216 k-points, spin-polarised, light settings) on 4 vCPUs, summing to 6.2 min.", "r²SCAN single point, 22 runs (spin-polarised): from 13 s (12 atoms, 576 k-points) to 2.3 min (24 atoms, 150 k-points, light settings) on 16 vCPUs, summing to 14 min.", "r²SCAN relaxation, 4 runs (spin-polarised): from 13 s (12 atoms, 270 k-points, 5 steps) to 41 s (24 atoms, 288 k-points, 4 steps) on 16 vCPUs (AMD EPYC), summing to 95 s.", "r²SCAN single point with band energies (12 atoms, 576 k-points, bands at 256 k-points, spin-polarised): 24 s on 16 vCPUs (AMD EPYC).", "r²SCAN single point with density of states (12 atoms, 144 k-points, 1,152-point k-mesh for the density of states, spin-polarised): 13 s on 16 vCPUs (AMD EPYC).", "r²SCAN+SOC single point with density of states (12 atoms, 144 k-points, 1,152-point k-mesh for the density of states): 38 s on 16 vCPUs (AMD EPYC).", "Together these used 4.9 vCPU-hours."]}}